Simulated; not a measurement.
{"material": "amorphous SiO₂/largely crystalline HfO₂ with an oxide layer of 75% Al and 25% W", "family": "dipole layers between amorphous silica and largely crystalline hafnia", "design": {"dopant": "W", "codopant": "Al", "share": 75}, "added_cations_1e14_per_cm2": {"Al": 5.44, "W": 1.81}, "method": "Learned potentials made this structure. NEP89 quenched the two films, and PET-MAD relaxed them, and then, with every mass set to 25 u, melted the middle of the stack at 5000 K, held it at 3200 K for 4.5 ps, cooled it to 1400 K in 9 ps and then to 100 K, and relaxed it. r²SCAN at 500 eV (PAW, Γ point, dipole correction) then relaxed it for up to 12 steps, towards 0.12 eV/Å. Atoms tagged 0 stayed where the potentials put them, and those tagged 2 moved as one body. The undoped stacks' and crystalline oxides' values were calculated beforehand in the DFT code, with the same PAW files. A threshold shift is the vacuum step of a blank, which is the same stack with a layer of HfO₂, less this stack's.", "check_against_measurements": "This method missed its check: for six elements, differences between mean shifts were 0.32 V off, where 0.25 was allowed and predicting no change gives 0.44. That supports a large change's direction, and not its size. The other quantities are unchecked. Measured with Al alone, in other stacks: +40 mV for each 10¹⁴/cm² (Suarez-Segovia et al., IEEE Electron Device Letters), and +0.12 V for 0.56 nm of its oxide (Zheng et al., IEEE Transactions on Electron Devices, 2022). No measured shift was compared for W.", "limits": "There is no silicon channel, gate metal or fixed charge, and the layer was put at the interface by hand. The potentials have no explicit long-range electrostatics. PET-MAD's energies favour large dipoles more than r²SCAN's do, so it probably exaggerates differences between layers. The slab's free faces can set its gap. The melt's height is fixed by an assumed volume for each oxide, which the added thickness mostly repeats.", "note": "This is one small glass. Its step scatters from glass to glass by 0.6 to 1.2 V, depending on the layer, so only the mean of many is a prediction. A state's shares are as the DFT code divides it among the atoms, and another division would give other shares.", "zero_of_the_shifts": "The blank only adds HfO₂ to HfO₂, which should shift nothing, yet its vacuum step lies 0.26 ± 0.05 V from that of the stack with no layer, for an unknown cause. So the zero of these shifts is unsure by about that much, and those from the blank were mostly more negative than the measured ones.", "threshold_shift_of_all_cells_V": {"mean": 0.065, "standard_error": 0.077, "cells": 125, "mean_from_the_stack_with_no_layer": 0.329}, "r2SCAN": {"vacuum_step_hafnia_less_silica_eV": 0.76, "slab_gap_eV": 1.22, "highest_filled_state_shares": {"Si": 0.0, "O": 0.96, "Hf": 0.04, "Al": 0.0, "W": 0.0}, "lowest_empty_state_shares": {"Si": 0.02, "O": 0.42, "Hf": 0.02, "Al": 0.01, "W": 0.53}, "threshold_shift_V": -2.027, "largest_force_left_eV_per_angstrom": 0.064, "dopants": {"Al": {"effective_coordination_number": 3.96, "oxygen_bond_angstrom": 1.788, "share_of_its_oxygens_on_Si": 0.27, "share_of_its_oxygens_on_Hf": 0.64}, "W": {"effective_coordination_number": 3.89, "oxygen_bond_angstrom": 1.785, "share_of_its_oxygens_on_Si": 0.25, "share_of_its_oxygens_on_Hf": 0.38}}, "Si_O_Si_bridges": 42, "oxygens_on_one_Si": 12, "O_O_bonds": 0}, "structure_from_the_learned_potentials": {"cell_angstrom": [10.5, 10.5, 29.0], "elements": "Si O Si O O O O O O Si O O Si O O O Si O O O Si O O O Si O O O O O Si O Si Si Si Si Si Si O O O O O Si Si O O O Si O O Si O Si Si O O Si O Si O O O O Si O O O O O Si O O O O Hf O O O O Hf O O Hf O Hf Hf O O O O O Hf O Hf O Hf O Hf Hf Hf O Hf O Hf O Hf O Hf O O Hf O O Hf O Hf O O O O O O Hf Hf Hf Hf O O O O Hf O O O O O O O O O Hf O O Al O O Al O O W Al Al O O O Al Al O O O O O O O O W", "tags": "11010110011110111000000011111010111100011100100100101001100110111001000112222112122212121111211211121212221122211211221112111221122222221111221211111111111111111111111", "positions_angstrom": [[8.66, 5.454, 11.26], [6.072, 2.868, 12.644], [9.562, 9.841, 6.456], [0.69, 8.086, 11.477], [8.583, 8.67, 5.848], [10.112, 4.855, 10.856], [3.688, 1.427, 12.431], [3.155, 3.699, 8.012], [9.185, 4.072, 5.752], [4.292, 6.224, 11.142], [3.721, 0.076, 10.085], [9.757, 10.329, 11.41], [8.091, 8.066, 9.525], [2.905, 9.26, 7.744], [2.873, 8.135, 10.086], [5.725, 3.162, 9.937], [2.708, 9.559, 9.304], [1.441, 1.63, 7.447], [7.373, 2.01, 5.931], [2.531, 6.176, 7.461], [7.741, 3.559, 6.382], [5.068, 5.57, 7.741], [2.299, 7.861, 5.521], [6.284, 1.317, 8.202], [3.85, 0.0, 11.722], [1.325, 3.077, 9.772], [9.573, 8.646, 9.406], [5.106, 5.027, 11.83], [5.272, 9.805, 12.1], [8.574, 0.166, 7.473], [6.202, 8.542, 11.768], [7.752, 3.458, 8.038], [2.302, 8.082, 11.617], [6.967, 2.47, 9.112], [6.103, 3.822, 11.375], [7.729, 0.94, 14.222], [7.122, 0.737, 6.946], [2.515, 6.272, 5.844], [0.587, 4.054, 7.467], [2.724, 9.472, 12.336], [4.059, 0.96, 15.204], [3.574, 5.606, 9.853], [2.121, 0.061, 5.543], [1.067, 1.28, 5.878], [7.917, 6.898, 13.9], [4.037, 5.784, 5.367], [10.129, 0.573, 5.544], [1.214, 10.055, 9.68], [3.575, 5.255, 8.296], [0.416, 9.106, 6.968], [7.609, 4.279, 11.054], [7.108, 8.424, 6.547], [8.565, 5.857, 12.805], [5.492, 5.781, 6.181], [1.964, 9.177, 6.418], [7.312, 9.146, 10.61], [5.367, 7.429, 10.938], [1.657, 3.068, 8.183], [7.347, 8.009, 8.107], [0.821, 3.814, 11.104], [8.185, 6.658, 10.28], [6.373, 9.893, 6.388], [3.109, 6.766, 12.194], [1.922, 4.477, 12.04], [0.062, 9.298, 10.524], [0.985, 2.749, 5.169], [1.237, 5.369, 5.296], [7.944, 1.688, 10.118], [6.233, 7.219, 5.915], [6.572, 4.59, 5.855], [0.334, 4.105, 5.866], [6.868, 8.987, 17.828], [9.944, 8.597, 16.896], [2.315, 8.2, 22.01], [0.552, 3.267, 23.826], [4.064, 7.086, 22.297], [5.81, 5.68, 21.812], [0.098, 2.767, 18.138], [4.053, 7.086, 20.074], [7.568, 0.46, 23.762], [2.924, 10.165, 19.947], [4.06, 3.271, 23.824], [0.559, 0.458, 23.768], [4.058, 1.835, 22.299], [7.393, 1.444, 20.16], [0.564, 7.084, 22.304], [9.501, 4.379, 17.671], [7.556, 3.269, 23.822], [6.4, 6.076, 18.02], [9.234, 6.314, 18.384], [2.613, 2.705, 16.833], [0.802, 3.87, 14.319], [9.307, 4.419, 23.399], [7.512, 0.539, 12.728], [5.719, 7.894, 19.062], [2.303, 0.423, 21.814], [10.404, 8.055, 18.842], [3.453, 3.971, 14.393], [8.398, 9.843, 17.121], [2.306, 4.418, 23.399], [6.667, 2.356, 16.895], [5.808, 2.951, 22.004], [2.337, 6.299, 19.434], [4.057, 5.71, 23.765], [0.554, 1.833, 22.297], [4.07, 8.518, 23.826], [0.198, 7.064, 15.727], [8.246, 4.086, 19.243], [5.809, 4.42, 23.393], [7.564, 8.519, 23.823], [5.815, 8.203, 22.002], [4.644, 2.348, 13.883], [4.867, 9.722, 19.673], [9.307, 5.679, 21.818], [2.03, 2.532, 18.864], [3.893, 1.617, 20.161], [9.317, 9.671, 23.395], [9.318, 8.201, 22.01], [4.243, 8.042, 17.52], [7.815, 4.045, 16.626], [6.99, 6.188, 15.002], [0.569, 8.516, 23.831], [2.459, 0.552, 18.17], [2.49, 0.545, 16.166], [9.273, 1.399, 19.477], [7.56, 1.835, 22.293], [5.817, 9.668, 23.394], [8.358, 1.369, 17.531], [1.632, 8.859, 19.405], [5.812, 0.426, 21.812], [7.555, 5.712, 23.771], [7.564, 7.086, 22.298], [4.061, 0.46, 23.767], [2.305, 2.947, 22.014], [9.313, 0.426, 21.807], [2.3, 5.675, 21.816], [2.464, 4.39, 19.144], [10.17, 5.281, 16.042], [0.714, 1.614, 20.191], [4.467, 7.528, 14.847], [0.558, 5.708, 23.776], [2.316, 9.669, 23.399], [7.322, 7.202, 20.145], [9.306, 2.953, 22.005], [2.207, 5.071, 13.657], [5.587, 1.493, 18.162], [8.944, 2.147, 14.29], [7.757, 5.77, 19.254], [0.582, 6.729, 20.224], [8.184, 10.28, 15.192], [3.326, 7.468, 16.106], [3.573, 4.045, 16.23], [5.646, 0.909, 19.851], [1.858, 6.515, 14.636], [1.358, 6.989, 17.653], [6.478, 1.718, 14.942], [8.142, 0.35, 11.15], [6.55, 5.314, 16.424], [9.449, 9.972, 18.985], [3.367, 5.686, 16.708], [7.012, 7.954, 13.004], [9.222, 7.59, 14.522], [2.237, 9.026, 15.861], [5.342, 3.907, 16.29], [0.252, 2.494, 12.031], [1.098, 1.08, 14.689], [0.172, 2.336, 13.83]]}, "structure_after_r2SCAN": {"cell_angstrom": [10.5, 10.5, 29.0], "elements": "Si O Si O O O O O O Si O O Si O O O Si O O O Si O O O Si O O O O O Si O Si Si Si Si Si Si O O O O O Si Si O O O Si O O Si O Si Si O O Si O Si O O O O Si O O O O O Si O O O O Hf O O O O Hf O O Hf O Hf Hf O O O O O Hf O Hf O Hf O Hf Hf Hf O Hf O Hf O Hf O Hf O O Hf O O Hf O Hf O O O O O O Hf Hf Hf Hf O O O O Hf O O O O O O O O O Hf O O Al O O Al O O W Al Al O O O Al Al O O O O O O O O W", "tags": "11010110011110111000000011111010111100011100100100101001100110111001000112222112122212121111211211121212221122211211221112111221122222221111221211111111111111111111111", "positions_angstrom": [[8.644, 5.431, 11.238], [6.076, 2.878, 12.702], [9.562, 9.841, 6.456], [0.699, 8.068, 11.44], [8.583, 8.67, 5.848], [10.07, 4.8, 10.798], [3.745, 1.426, 12.452], [3.155, 3.699, 8.012], [9.185, 4.072, 5.752], [4.283, 6.208, 11.14], [3.697, 0.113, 10.083], [9.747, 10.304, 11.412], [8.093, 8.048, 9.526], [2.905, 9.26, 7.744], [2.897, 8.159, 10.08], [5.723, 3.113, 9.964], [2.708, 9.576, 9.307], [1.441, 1.63, 7.447], [7.373, 2.01, 5.931], [2.531, 6.176, 7.461], [7.741, 3.559, 6.382], [5.068, 5.57, 7.741], [2.299, 7.861, 5.521], [6.284, 1.317, 8.202], [3.846, 0.011, 11.726], [1.331, 3.072, 9.763], [9.569, 8.639, 9.392], [5.059, 4.988, 11.82], [5.242, 9.748, 12.053], [8.574, 0.166, 7.473], [6.19, 8.502, 11.742], [7.752, 3.458, 8.038], [2.308, 8.089, 11.607], [6.974, 2.461, 9.126], [6.08, 3.791, 11.408], [7.693, 0.907, 14.202], [7.122, 0.737, 6.946], [2.515, 6.272, 5.844], [0.587, 4.054, 7.467], [2.695, 9.496, 12.315], [3.992, 0.942, 15.211], [3.551, 5.608, 9.844], [2.121, 0.061, 5.543], [1.067, 1.28, 5.878], [7.87, 6.847, 13.884], [4.037, 5.784, 5.367], [10.129, 0.573, 5.544], [1.2, 10.045, 9.659], [3.575, 5.255, 8.296], [0.416, 9.106, 6.968], [7.571, 4.273, 11.052], [7.108, 8.424, 6.547], [8.588, 5.861, 12.771], [5.492, 5.781, 6.181], [1.964, 9.177, 6.418], [7.308, 9.12, 10.595], [5.392, 7.372, 10.895], [1.657, 3.068, 8.183], [7.347, 8.009, 8.107], [0.797, 3.795, 11.092], [8.188, 6.624, 10.235], [6.373, 9.893, 6.388], [3.121, 6.786, 12.172], [1.863, 4.509, 12.025], [0.058, 9.285, 10.515], [0.985, 2.749, 5.169], [1.237, 5.369, 5.296], [7.966, 1.663, 10.102], [6.233, 7.219, 5.915], [6.572, 4.59, 5.855], [0.334, 4.105, 5.866], [6.764, 8.981, 17.733], [9.888, 8.595, 16.888], [2.181, 8.236, 21.971], [0.418, 3.303, 23.786], [3.93, 7.122, 22.258], [5.675, 5.716, 21.772], [-0.021, 2.755, 18.123], [3.93, 7.129, 20.019], [7.434, 0.496, 23.723], [2.799, 10.156, 19.939], [3.926, 3.307, 23.785], [0.424, 0.494, 23.729], [3.923, 1.872, 22.26], [7.27, 1.452, 20.121], [0.43, 7.12, 22.265], [9.392, 4.37, 17.66], [7.421, 3.305, 23.782], [6.264, 6.069, 17.916], [9.107, 6.325, 18.311], [2.501, 2.693, 16.796], [0.686, 3.875, 14.274], [9.172, 4.455, 23.36], [7.454, 0.512, 12.703], [5.594, 7.926, 19.001], [2.168, 0.459, 21.775], [10.282, 8.058, 18.833], [3.335, 3.922, 14.361], [8.328, 9.817, 17.075], [2.171, 4.454, 23.36], [6.595, 2.334, 16.908], [5.673, 2.987, 21.965], [2.206, 6.286, 19.474], [3.922, 5.746, 23.726], [0.419, 1.869, 22.258], [3.936, 8.555, 23.786], [0.137, 7.022, 15.769], [8.075, 4.103, 19.17], [5.674, 4.456, 23.354], [7.429, 8.555, 23.784], [5.68, 8.239, 21.963], [4.64, 2.356, 13.958], [4.758, 9.75, 19.617], [9.172, 5.715, 21.779], [1.921, 2.528, 18.846], [3.739, 1.632, 20.12], [9.182, 9.708, 23.356], [9.183, 8.237, 21.971], [4.155, 8.09, 17.435], [7.72, 4.025, 16.573], [6.874, 6.093, 14.887], [0.434, 8.552, 23.792], [2.335, 0.54, 18.149], [2.416, 0.535, 16.159], [9.157, 1.363, 19.473], [7.425, 1.871, 22.254], [5.682, 9.704, 23.355], [8.264, 1.334, 17.502], [1.512, 8.854, 19.374], [5.677, 0.462, 21.772], [7.42, 5.748, 23.732], [7.429, 7.122, 22.259], [3.926, 0.496, 23.728], [2.171, 2.983, 21.974], [9.178, 0.462, 21.768], [2.166, 5.711, 21.776], [2.374, 4.401, 19.042], [10.111, 5.228, 16.026], [0.602, 1.607, 20.162], [4.383, 7.665, 14.741], [0.424, 5.744, 23.737], [2.181, 9.705, 23.36], [7.184, 7.216, 20.075], [9.172, 2.99, 21.966], [2.112, 5.043, 13.671], [5.463, 1.553, 18.169], [8.855, 2.176, 14.202], [7.606, 5.792, 19.164], [0.431, 6.724, 20.195], [8.267, 10.272, 15.13], [3.264, 7.504, 16.017], [3.473, 4.025, 16.2], [5.517, 0.936, 19.842], [1.755, 6.516, 14.583], [1.281, 6.94, 17.648], [6.437, 1.618, 14.963], [8.134, 0.33, 11.153], [6.44, 5.262, 16.341], [9.312, 9.941, 18.968], [3.365, 5.707, 16.53], [7.001, 7.924, 12.972], [9.122, 7.541, 14.585], [2.118, 9.021, 15.812], [5.244, 3.823, 16.153], [0.254, 2.456, 11.998], [1.035, 1.085, 14.647], [0.096, 2.326, 13.798]]}, "run_times": ["melt and quench of 2 cells with the learned potential PET-MAD, 64 runs (167 atoms): 2,477 to 5,431 s each on 4 vCPUs (AMD EPYC, Intel Xeon).", "r²SCAN relaxation, 128 runs (167 atoms): 90 to 1,024 s each on 16 vCPUs (AMD EPYC, Intel Xeon).", "HSE06 single point, 4 runs (167 atoms): 403 to 511 s each on 16 vCPUs (AMD EPYC)."]}